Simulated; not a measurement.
{"formula": "Rb2SrBe2H8", "space_group": "R-3m", "property": "effective masses", "method": {"name": "r²SCAN+rVV10 without spin–orbit coupling or phonons, as the bare bands' conductivity masses, averaged over each edge's carriers at 300 K", "program": "The DFT code and BoltzTraP2 26.3.1", "known_error": "We have no test on bands as narrow as its holes', whose masses depend strongly on the functional, and whose real carriers often hop as small polarons, while in our tests the electrons' masses of 12 semiconductors were 8% off HSE06's."}, "notes": ["A carrier's mass is the harmonic mean over directions.", "The distance to the next band is the least at one k-point, among the states within 0.1 eV of the edge.", "Coordinates of k are in the reciprocal axes of the conventional cell.", "The remaining notes are on the crystal's structure and ground state.", "The gap in r²SCAN+rVV10 is typically 20 to 30% too narrow, by our tests."], "structure": {"cell": {"a": 5.243, "c": 21.766}, "sites": [["Rb", "6c", 0, 0, 0.2038], ["Sr", "3a", 0, 0, 0], ["Be", "6c", 0, 0, 0.3979], ["H", "6c", 0, 0, 0.3315], ["H", "18h", 0.1509, 0.8491, 0.5795]], "relaxed_in": "r²SCAN+rVV10", "starting_structure": "a calculated one, made by putting other elements into a structure from the Materials Project or the Crystallography Open Database and relaxing it with the learned potential PET-OMat"}, "values": {"electron_mass_mₑ": 0.74, "electron_masses_by_direction_mₑ": {"in the ab plane": 0.82, "along c": 0.62}, "electron_density_of_states_mass_mₑ": 1.9, "effective_density_of_conduction_states_at_300_K_per_cm3": 6.5e+19, "conduction_bottom_at": "zone-boundary point k = (0, 0, 1.5)", "distance_to_the_next_conduction_band_eV": 0.0, "hole_mass_mₑ": 3.1, "hole_masses_by_direction_mₑ": {"in the ab plane": 3.9, "along c": 2.2}, "hole_density_of_states_mass_mₑ": 3.2, "effective_density_of_valence_states_at_300_K_per_cm3": 1.4e+20, "valence_top_at": "Γ", "distance_to_the_next_valence_band_eV": 0.4}, "ground_state": {"method": "r²SCAN+rVV10", "program": "dft", "energy_above_hull_meV_per_atom": 31, "magnetic_order": "none"}, "notes_on_the_results": {"notes": ["Two bands meet at the conduction bottom, to within 5 meV."]}, "run_times": {"this_property": ["r²SCAN+rVV10 single point with band energies (13 atoms, 108 k-points, bands at 40 k-points): 17 s on 4 vCPUs (Intel Xeon).", "r²SCAN+rVV10 single point with band energies, 5 runs (13 atoms, 108 k-points): from 4 s (bands at 261 k-points) to 9 s (bands at 257 k-points) on 16 vCPUs, summing to 32 s.", "BoltzTraP2, band interpolation and Boltzmann transport (13 atoms, 5 bands, 578 irreducible k-points): 31 s on 4 vCPUs (AMD EPYC).", "Together these used 12 vCPU-minutes."]}}